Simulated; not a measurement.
{"title": "CH₃* + H* → CH₂* + H₂(g), at two neighbouring top atoms (Ga–CH₃ and Ga–H) on otherwise H-covered GaN(0001)", "sort": "elimination from an adsorbed fragment", "process": "epitaxy on GaN from the vapour, or its doping, pretreatment or contamination", "equation": "CH₃* + H* → CH₂* + H₂(g)", "surface": "H-covered GaN(0001): the face that ends in Ga. Three top atoms in four bear H, except at the reacting site. The site is two neighbouring top atoms (Ga and Ga), of which the first bears CH₃ and the second H. In the equation, * marks a group on the surface.", "series": [{"series": "elimination from an adsorbed fragment, as the reaction changes (crystal: GaN; face: (0001); cover of the other sites: H; site: two neighbouring top atoms)", "what_changes": "the reaction", "here": "CH₃* + H* → CH₂* + H₂(g), at two neighbouring top atoms (Ga–CH₃ and Ga–H), with one top atom in four uncovered"}, {"series": "elimination from an adsorbed fragment, as the crystal changes (reaction: CH₃* + H* → CH₂* + H₂(g); face: (0001); cover of the other sites: H; site: two neighbouring top atoms)", "what_changes": "the crystal", "here": "GaN, at two neighbouring top atoms (Ga–CH₃ and Ga–H), with one top atom in four uncovered"}], "method": {"slab": "The slab has 8 atomic layers, and was built at the bulk's r²SCAN+rVV10 lattice constants. Its lowest two layers are held, as is the underside's ending of H on three dangling bonds in four and BF₃ on the fourth. The top's reconstruction and cover were chosen, and weren't tested against others. For this record DFT relaxed all but the 45 held atoms of the slab's 129 (Ga₄₈B₃CH₂₀N₄₈F₉), in a periodic cell of 11.01 by 11.01 Å at 120° (1.05 nm²) that is 25 Å high.", "dft": "Plane-wave PAW DFT in our DFT code, with a cutoff of 570 eV (around which the plane waves fade out), a 2×2 mesh of k-points shifted from Γ by 0.5 and 0.5 of a step, Gaussian smearing of 0.02 eV and a dipole correction. Each gas is one molecule in a box, at the same cutoff. Structures were converged on r²SCAN+rVV10's own forces, to 0.03 eV/Å unless a doubt says otherwise, by our optimiser, in which a learned potential only chooses the next point. Each energy is then a single point with a search for lower electronic states, magnetic ones included. The values in HSE06-D3(BJ), rev-vdW-DF2, RPBE and ωB97M-V are such single points on r²SCAN+rVV10's structures, and not those methods' own minima or saddles. RPBE has no dispersion term, so can put a state that dispersion binds, as it does a large adsorbed molecule, far too high.", "search": "Paths were searched with the potential PET-MAD (PET-MAD-S 1.6, learned from r²SCAN without spin), with D3(BJ) added. From 6 choices of reacting atoms it relaxed 95 poses with the bonds half made, tried to climb from 3 of them to saddles, and drove the bonds from 10 other starts, and found 7 paths, repeats included. The choices were of these sorts: the group's H leaves with the other site's H; the group's H leaves with the other site's H, and its C atom bonds to that site. 2 of the lowest paths were then tried in DFT. The record gives one that runs downhill from the gas if there is one, and otherwise the lowest, preferring those without side reactions. Each saddle has a negative curvature in DFT, and was followed down on both sides. A lower path, or another reaction altogether, may exist.", "zero_point_terms": "They are harmonic, from the vibrations of 10 atoms at and around the reacting bonds, with all the others held. Each is for r²SCAN+rVV10's own states, and needn't suit a method whose value is between others."}, "known_errors": ["This sort of step hasn't been checked against measurements. Where 17 of our saddles' energies from the gas were set against experiments, mostly for small molecules on silicon and metals, r²SCAN+rVV10 was off by 0.38 eV on average (70% of their mean size), and too low in 16. On the same structures the error was 0.30 eV (55%) in rev-vdW-DF2, 0.28 eV (51%) in RPBE.", "In 94 random steps of this kind, a second search with two to four times the tries found a path more than 0.1 eV lower, or one with no barrier, in 6, where barriers averaged 1.0 eV. Six slower ones hadn't ended, and neither search can find a mechanism that wasn't among its routes.", "On our structures, mostly of non-metals, VASP's single points repeated 133 of r²SCAN+rVV10's barriers to 0.008 eV on average (1% of their mean size), and 159 reaction energies to 0.012 eV (1%). A finer k-mesh moved such values by under 0.01 eV on average (under 1%), and by 0.17 eV at most.", "Energies are electronic ones, extrapolated to no smearing, with no zero-point, thermal or entropy terms and no spin–orbit coupling. They hold for this slab and coverage, and the slab's size wasn't varied for this case."], "reacting_bonds": {"site_and_mechanism": "the group's H leaves with the other site's H", "bonds_to_form": ["H129–H125"], "bonds_to_break": ["C126–H129", "Ga3–H125"]}, "outcome": "One saddle was found on the path.", "values": [{"quantity": "barrier", "definition": "The energy of the saddle less that of the surface before the step.", "eV": {"r²SCAN+rVV10": 2.4, "HSE06-D3(BJ)": 2.46, "rev-vdW-DF2": 2.32, "RPBE": 2.45, "ωB97M-V": 2.68}, "agreement": "The slab's 4 methods with dispersion span 0.36 eV, or 15% of r²SCAN+rVV10's value.", "zero_point_term_to_add_eV": {"r²SCAN+rVV10": -0.11}}, {"quantity": "reverse barrier", "definition": "The energy of the saddle less that of the path's end.", "eV": {"r²SCAN+rVV10": 0.55, "HSE06-D3(BJ)": 0.56, "rev-vdW-DF2": 0.63, "RPBE": 0.72, "ωB97M-V": 0.76}, "agreement": "The slab's 4 methods with dispersion span 0.21 eV, or 38% of r²SCAN+rVV10's value.", "zero_point_term_to_add_eV": {"r²SCAN+rVV10": 0.01}}, {"quantity": "reaction energy", "definition": "The energy of the products apart less that of the surface before the step. It's negative where the step releases energy. The surface after was relaxed from this path's end, and may not be in its lowest form.", "eV": {"r²SCAN+rVV10": 1.97, "HSE06-D3(BJ)": 2.06, "rev-vdW-DF2": 1.78, "RPBE": 1.64, "ωB97M-V": 2.07}, "agreement": "The slab's 4 methods with dispersion agree on the sign, and span 0.29 eV, or 15% of r²SCAN+rVV10's value. RPBE, without dispersion, has the same sign as r²SCAN+rVV10.", "zero_point_term_to_add_eV": {"r²SCAN+rVV10": -0.22}}, {"quantity": "reaction energy to the lowest product found", "definition": "The same equation's energy, to the lowest product of a separate search over sites and conformers, which a learned potential proposed and DFT relaxed. No path to that product was calculated. This case's series take this value. Its route or site, before it relaxed: the group's H leaves with the other site's H. In it Ga3 is bonded to N17, N13, C126 and N15; C126 is bonded to H127, H129, Ga6 and Ga3.", "eV": {"r²SCAN+rVV10": 1.85, "HSE06-D3(BJ)": 1.93, "rev-vdW-DF2": 1.66, "RPBE": 1.51, "ωB97M-V": 1.94}, "agreement": "The slab's 4 methods with dispersion agree on the sign, and span 0.28 eV, or 15% of r²SCAN+rVV10's value. RPBE, without dispersion, has the same sign as r²SCAN+rVV10."}, {"quantity": "reaction energy before anything leaves", "definition": "The energy of the path's end less that of the surface before the step.", "eV": {"r²SCAN+rVV10": 1.86, "HSE06-D3(BJ)": 1.91, "rev-vdW-DF2": 1.7, "RPBE": 1.73, "ωB97M-V": 1.91}, "agreement": "The slab's 4 methods with dispersion agree on the sign, and span 0.21 eV, or 11% of r²SCAN+rVV10's value. RPBE, without dispersion, has the same sign as r²SCAN+rVV10.", "zero_point_term_to_add_eV": {"r²SCAN+rVV10": -0.12}}, {"quantity": "desorption energy of what leaves", "definition": "The energy of the products apart less that of the path's end. It includes the surface's relaxation afterwards, and no barrier to it was searched for.", "eV": {"r²SCAN+rVV10": 0.12, "HSE06-D3(BJ)": 0.15, "rev-vdW-DF2": 0.08, "RPBE": -0.09, "ωB97M-V": 0.15}, "agreement": "The slab's 4 methods with dispersion agree on the sign, and span 0.07 eV, or 58% of r²SCAN+rVV10's value. RPBE, without dispersion, has the opposite sign to r²SCAN+rVV10.", "zero_point_term_to_add_eV": {"r²SCAN+rVV10": -0.1}}], "rate_constants": {"about": "log₁₀ of rates in s⁻¹ over one saddle at one site, by harmonic transition-state theory. Each takes its method's energies, and r²SCAN+rVV10's quantum vibrations of the atoms that the zero-point terms cover, with those under 50 cm⁻¹ raised to that. The spread is that of the methods with dispersion. It isn't the whole error, since tunnelling, other paths, anharmonic motion and the other atoms' entropy are left out. None is given where a barrier is too low for the theory, or from a molecule that the method binds by under 3kT. They haven't been checked against measurements, and aren't rates of growth or etching.", "tables": [{"of": "From the surface before the step over the saddle.", "rates": [{"celsius": 700, "log10_per_second": {"r²SCAN+rVV10": -0.1, "HSE06-D3(BJ)": -0.4, "rev-vdW-DF2": 0.3, "RPBE": -0.3, "ωB97M-V": -1.5}, "spread_in_decades": 1.8}, {"celsius": 900, "log10_per_second": {"r²SCAN+rVV10": 2.0, "HSE06-D3(BJ)": 1.7, "rev-vdW-DF2": 2.3, "RPBE": 1.8, "ωB97M-V": 0.8}, "spread_in_decades": 1.5}, {"celsius": 1100, "log10_per_second": {"r²SCAN+rVV10": 3.4, "HSE06-D3(BJ)": 3.2, "rev-vdW-DF2": 3.7, "RPBE": 3.2, "ωB97M-V": 2.4}, "spread_in_decades": 1.3}]}]}, "states": {"about": "All of these are r²SCAN+rVV10's, unless a key names another method. An atom's number is its place in the cell, and a bonded neighbour is any atom within about 1.3 times the sum of the covalent radii, which at a saddle can be a mere contact. Energies count from the surface before the step, with any arriving gas far away. An imaginary wavenumber is from DFT's curvature along a direction that the optimiser's model gave, so its size is a lower limit. Stiff vibrations are the harmonic ones above 1300 cm⁻¹, of the atoms around the reacting bonds alone. A slab's gap and edges are those of the whole thin slab at its k-points, surface states and underside included, so they aren't the material's own. Those points omit Γ, so they can overstate even the slab's gap, and serve only to compare states. Where a molecule has no bound empty level, its LUMO is a state of its box. The dipole is the whole cell's, and is positive where its positive end is on top.", "in_order": [{"state": "the surface before the step", "is": "a minimum", "energy_eV": 0.0, "lengths_Å": {"H129–H125": 4.22, "C126–H129": 1.09, "Ga3–H125": 1.55}, "stiff_vibrations_per_cm": [1444, 1449, 1989, 3035, 3104, 3133], "bonded_neighbours_Å": {"Ga3": "H125 1.55, N17 1.96, N15 1.98, N13 1.98", "H125": "Ga3 1.55", "C126": "H129 1.09, H128 1.09, H127 1.09, Ga6 1.96", "H129": "C126 1.09"}, "bader_charges_e": {"Ga3": 1.49, "H125": -0.38, "C126": -0.42, "H129": 0.02}, "gap_eV": {"r²SCAN+rVV10": 3.23, "HSE06-D3(BJ)": 4.13}, "band_edges_from_the_vacuum_eV": {"r²SCAN+rVV10": {"highest_filled": -7.01, "lowest_empty": -3.78}, "HSE06-D3(BJ)": {"highest_filled": -7.55, "lowest_empty": -3.42}}, "dipole_e_Å": 0.71}, {"state": "the path's start", "is": "a minimum", "energy_eV": 0.0, "lengths_Å": {"H129–H125": 2.48, "C126–H129": 1.09, "Ga3–H125": 1.55}}, {"state": "the saddle", "is": "a saddle", "energy_eV": 2.4, "lengths_Å": {"H129–H125": 0.91, "C126–H129": 1.58, "Ga3–H125": 1.74}, "angles_deg": {"C126–H129–H125": 162, "Ga3–H125–H129": 95}, "imaginary_wavenumber_per_cm": 755, "stiff_vibrations_per_cm": [1417, 1506, 2060, 3002, 3034], "bonded_neighbours_Å": {"Ga3": "H125 1.74, N13 1.91, N17 1.91, N15 1.91", "H125": "H129 0.91, Ga3 1.74", "C126": "H128 1.10, H127 1.10, Ga6 2.02, Ga1 2.24", "H129": "H125 0.91"}, "bader_charges_e": {"Ga3": 1.61, "H125": -0.3, "C126": -0.83, "H129": 0.26}, "gap_eV": {"r²SCAN+rVV10": 3.16, "HSE06-D3(BJ)": 3.94}, "dipole_e_Å": 0.89, "other_bonds_since_the_reactants": "Ga1–C126 formed"}, {"state": "the path's end", "is": "a minimum", "energy_eV": 1.86, "lengths_Å": {"H129–H125": 0.75, "C126–H129": 3.19, "Ga3–H125": 2.65}, "stiff_vibrations_per_cm": [1386, 3062, 3124, 4273], "bonded_neighbours_Å": {"Ga3": "N13 1.87, N17 1.87, N15 1.89", "H125": "H129 0.75", "C126": "H127 1.09, H128 1.09, Ga6 2.04, Ga1 2.04", "H129": "H125 0.75"}, "bader_charges_e": {"Ga3": 1.61, "H125": 0.01, "C126": -0.76, "H129": -0.01}, "gap_eV": {"r²SCAN+rVV10": 3.03, "HSE06-D3(BJ)": 3.83}, "dipole_e_Å": 0.83, "other_bonds_since_the_reactants": "Ga1–C126 formed"}, {"state": "the surface after the step", "is": "a minimum", "stiff_vibrations_per_cm": [1381, 3001, 3113], "bonded_neighbours_Å": {"Ga3": "N13 1.86, N17 1.87, N15 1.89", "C126": "H127 1.09, H128 1.10, Ga6 2.04, Ga1 2.04"}, "bader_charges_e": {"Ga3": 1.6, "C126": -0.76}, "gap_eV": {"r²SCAN+rVV10": 3.01, "HSE06-D3(BJ)": 3.79}, "band_edges_from_the_vacuum_eV": {"r²SCAN+rVV10": {"highest_filled": -6.69, "lowest_empty": -3.68}, "HSE06-D3(BJ)": {"highest_filled": -7.11, "lowest_empty": -3.32}}, "dipole_e_Å": 0.78, "other_bonds_since_the_reactants": "Ga1–C126 formed"}, {"state": "the leaving gas", "is": "a molecule of H₂", "lengths_Å": {"H129–H125": 0.74}, "stiff_vibrations_per_cm": [4429], "bonded_neighbours_Å": {"H125": "H129 0.74", "H129": "H125 0.74"}, "bader_charges_e": {"H125": 0.0, "H129": 0.0}, "homo_lumo_gap_eV": {"r²SCAN+rVV10": 10.91, "HSE06-D3(BJ)": 11.49}}]}, "structures": {"about": "Positions in Å of the reacting groups and the atoms that hold them, with the vacuum along +z. The slab is periodic in its plane, so two bonded atoms may be printed a cell apart. The minima and saddles are r²SCAN+rVV10's.", "the path's start": "Ga1 3.67 0.00 16.04; Ga3 0.92 1.61 16.51; Ga6 3.65 3.18 16.55; N13 1.81 0.00 15.76; N15 -0.91 1.57 15.76; N17 1.83 3.18 15.77; H125 0.87 1.56 18.06; C126 3.68 3.24 18.51; H127 4.68 3.04 18.89; H128 3.37 4.23 18.87; H129 2.98 2.51 18.94", "the saddle": "Ga1 3.63 0.17 16.44; Ga3 0.91 1.58 16.23; Ga6 3.66 3.01 16.52; N13 1.82 -0.01 15.72; N15 -0.94 1.57 15.76; N17 1.83 3.18 15.74; H125 1.07 1.40 17.96; C126 3.51 1.71 18.06; H127 4.54 1.44 18.34; H128 3.06 1.92 19.04; H129 1.98 1.34 17.95", "the path's end": "Ga1 3.67 0.18 16.53; Ga3 0.92 1.58 16.07; Ga6 3.66 2.96 16.54; N13 1.83 -0.02 15.75; N15 -0.94 1.57 15.75; N17 1.83 3.19 15.74; H125 -0.02 1.66 18.54; C126 3.43 1.56 18.01; H127 4.28 1.57 18.69; H128 2.52 1.55 18.61; H129 0.38 2.30 18.55"}, "run_times": ["relaxations with the learned potential PET-MAD and D3(BJ) (129 atoms): 22 s on 8 vCPUs (Intel Xeon).", "search for the step's paths with the learned potential PET-MAD and D3(BJ) (129 atoms): 2,037 s on 16 vCPUs (AMD EPYC).", "r²SCAN+rVV10 relaxation in our DFT code, with the learned potential PET-MAD choosing the steps, 4 runs (127 to 129 atoms): 87 to 288 s each on 16 vCPUs (AMD EPYC, Intel Xeon).", "r²SCAN+rVV10 single point in our DFT code, with a search for lower electronic states, 8 runs (127 to 129 atoms): 174 to 981 s each on 16 vCPUs (AMD EPYC, Intel Xeon, Intel Xeon Platinum 8259CL).", "r²SCAN+rVV10 search for saddles and their ends in our DFT code, with the learned potential PET-MAD choosing the steps (129 atoms): 2,370 s on 16 vCPUs (AMD EPYC).", "r²SCAN+rVV10 relaxation of a molecule in our DFT code, with the learned potential PET-MAD choosing the steps (2 atoms): 27 s on 8 vCPUs (Intel Xeon).", "r²SCAN+rVV10 single point of a molecule in our DFT code, with a search for lower electronic states (2 atoms): 54 s on 8 vCPUs (Intel Xeon).", "rev-vdW-DF2 single point of a molecule in our DFT code, with a search for lower electronic states (2 atoms): 19 s on 8 vCPUs (Intel Xeon).", "RPBE single point of a molecule in our DFT code, with a search for lower electronic states (2 atoms): 9 s on 8 vCPUs (Intel Xeon).", "HSE06-D3(BJ) single point of a molecule in our DFT code, with a search for lower electronic states (2 atoms): 17 s on 8 vCPUs (Intel Xeon).", "ωB97M-V single point of a molecule in our DFT code, with a search for lower electronic states (2 atoms): 59 s on 8 vCPUs (Intel Xeon).", "rev-vdW-DF2 single point in our DFT code, with a search for lower electronic states, 2 runs (127 to 129 atoms): 106 to 138 s each on 16 vCPUs (AMD EPYC).", "RPBE single point in our DFT code, with a search for lower electronic states, 2 runs (127 to 129 atoms): 93 to 119 s each on 16 vCPUs (AMD EPYC).", "HSE06-D3(BJ) single point in our DFT code, with a search for lower electronic states (129 atoms): 23 s on one H200.", "ωB97M-V single point in our DFT code, with a search for lower electronic states (129 atoms): 62 s on one H200.", "rev-vdW-DF2 single points on 3 structures in our DFT code, with a search for lower electronic states (129 atoms): 435 s on 16 vCPUs (Intel Xeon 6975P-C).", "RPBE single points on 3 structures in our DFT code, with a search for lower electronic states (129 atoms): 501 s on 16 vCPUs (Intel Xeon).", "HSE06-D3(BJ) single points on 3 structures in our DFT code, with a search for lower electronic states (129 atoms): 8,276 s on 16 vCPUs (Intel Xeon).", "ωB97M-V single points on 3 structures in our DFT code, with a search for lower electronic states (129 atoms): 16,244 s on 16 vCPUs (Intel Xeon).", "r²SCAN+rVV10 force constants by finite differences in our DFT code, 4 runs (127 to 129 atoms): 906 to 1,616 s each on 16 vCPUs (AMD EPYC, Intel Xeon 6975P-C).", "r²SCAN+rVV10 force constants by finite differences in our DFT code (2 atoms): 46 s on 8 vCPUs (Intel Xeon).", "search for the lowest product with the learned potential PET-MAD and D3(BJ) (129 atoms): 396 s on 16 vCPUs (AMD EPYC).", "HSE06-D3(BJ) single point in our DFT code, with a search for lower electronic states (127 atoms): 31 s on one H100.", "ωB97M-V single point in our DFT code, with a search for lower electronic states (127 atoms): 66 s on one H100."]}